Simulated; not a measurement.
{"material": "amorphous Ba₀.₉Si₀.₁O₀.₈N₀.₂ on monolayer WSe₂", "family": "amorphous insulators on monolayer channels", "design": {"channel": "WSe2", "host": "Ba", "guest": "Si", "share": 0.1, "nitrogen": 0.2}, "method": "Our DFT code. PAW at 500 eV. The learned potential PET-MAD quenches 16 films of the insulator, with some water on their faces, and lays one sheet on each. r²SCAN+rVV10 relaxes these periodic stacks for up to about eight steps. They line up the two sides' potentials in r²SCAN. The insulator's edges are medians over six cells of the glass alone, which PET-MAD quenches and r²SCAN relaxes, from PBE0 with 1/ε∞ of exact exchange in a snapshot of their vibrations. The channel's are HSE06's, with spin–orbit shifts. VASP gives ε∞, the channel's lattice and those shifts.", "check_against_measurements": {"summary": "This method failed its check, against 20 barriers for holes by photoemission on MoS₂ and WS₂ of one or more layers. A change of insulator was 1.31 eV off (root mean square), where 0.5 was allowed and predicting no change gives 1.28. The values were 1.0 eV off, and the worst, one each of TiO₂ and ZnO, 2.5 eV. Three changes of channel on silica were 0.95 eV off, against 0.57. Six conduction edges by internal photoemission were from 0.4 eV too low to 1.4 eV too high. These figures are from before hydrogen was tethered to the anions in the melt. The channel's gap, which the barrier for electrons subtracts, is unchecked, as are the density, the permittivity and the bonds.", "properties": {}}, "no_result": "Only 3 of the 6 cells of the glass could be calculated.", "run_times": ["r²SCAN and HSE06 on the channel in our DFT code, 2 runs (3 to 12 atoms): 24 to 45 s each on 16 vCPUs (AMD EPYC, Intel Xeon).", "melt, quench and vibrations of the glass with PET-MAD, 6 runs (100 atoms): 1,639 to 2,800 s each on 4 vCPUs (AMD EPYC).", "r²SCAN relaxation of the glass in our DFT code, with no result, 3 runs: 818 to 1,442 s each on 16 vCPUs (AMD EPYC, Intel Xeon).", "r²SCAN relaxation of the glass in our DFT code, 3 runs (100 atoms): 664 to 1,290 s each on 16 vCPUs (AMD EPYC, Intel Xeon).", "levels of the glass in our DFT code, once with HSE06 and twice with dielectric-dependent PBE0, 3 runs (100 atoms): 452 to 718 s each on 16 vCPUs (AMD EPYC, Intel Xeon).", "melt and quench of the film with PET-MAD, 16 runs (124 atoms): 1,261 to 2,053 s each on 4 vCPUs (AMD EPYC).", "relaxation of the sheet on the film with PET-MAD and D3, 16 runs (160 atoms): 233 to 568 s each on 4 vCPUs (AMD EPYC).", "r²SCAN+rVV10 relaxation of the stack in our DFT code, 16 runs (160 atoms): 130 to 583 s each on 16 vCPUs (AMD EPYC, Intel Xeon)."]}